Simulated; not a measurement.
{"formula": "(Br3)(AsF6)", "space_group": "P-1", "property": "Bader charges", "method": {"name": "r²SCAN+rVV10, with Bader's analysis of the density", "program": "our DFT code", "known_error": "In our tests on over 100 crystals, our DFT code's and VASP's mean charges of an element differed by 0.01 e in the median, and by about 0.3 e at most, in perchlorates, where our DFT code's match a calculation with all the electrons."}, "notes": ["Sites are numbered by element in the order of the structure's list, and are given only where an element's atoms differ by 0.05 e or more.", "A Bader charge is not an oxidation state: in a salt it's usually smaller, and in an alloy it also counts how the atoms share the space.", "Our own script averages the atoms' charges, and gives any maximum of the density on a bond between two like atoms of a non-metal or metalloid to those atoms.", "The remaining notes are on the crystal's structure and ground state.", "In a crystal of molecules, the gap in r²SCAN+rVV10 was typically 35 to 45% narrower than by G₀W₀ in our tests."], "values": {"mean_charges_e": {"As": 3.26, "Br": 0.29, "F": -0.69}, "charges_of_unlike_sites_e": {"Br1": 0.21, "Br2": 0.45, "Br3": 0.21}, "mean_basin_volumes_Å3": {"As": 5.0, "Br": 29.8, "F": 14.7}}, "structure": {"cell": {"a": 5.293, "b": 7.598, "c": 9.639, "alpha": 91.17, "beta": 79.49, "gamma": 80.23}, "sites": [["As", "2i", 0.0526, 0.2313, 0.1993], ["Br", "2i", 0.293, 0.2311, 0.5465], ["Br", "2i", 0.3203, 0.1789, 0.7797], ["Br", "2i", 0.4088, 0.6305, 0.1717], ["F", "2i", 0.0312, 0.0287, 0.2787], ["F", "2i", 0.0872, 0.4353, 0.1213], ["F", "2i", 0.1788, 0.6568, 0.6645], ["F", "2i", 0.1799, 0.7993, 0.8979], ["F", "2i", 0.2966, 0.1209, 0.0653], ["F", "2i", 0.2992, 0.2614, 0.2941]], "relaxed_in": "r²SCAN+rVV10", "starting_structure": "a calculated one from the Materials Project"}, "ground_state": {"method": "r²SCAN+rVV10", "program": "our DFT code", "energy_above_hull_meV_per_atom": 0, "magnetic_order": "none"}, "notes_on_the_results": {"notes": ["The basins leave out 3% of the cell, where the density is under 0.001 electrons per bohr³."]}, "run_times": {"this_property": ["Our DFT code, r²SCAN+rVV10 single point with Bader charges (20 atoms, 112 k-points): 18 s on 16 vCPUs (AMD EPYC)."]}}